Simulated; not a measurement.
{"formula": "C4H11NO3S", "space_group": "P2_1/c", "property": "spin–orbit splittings at the band edges", "method": {"name": "r²SCAN with spin–orbit coupling", "program": "dft", "known_error": "In our tests on 11 semiconductors with no atom heavier than tellurium, r²SCAN's split-off energies were typically 5% under the measured ones (in Carrier and Wei, arXiv:cond-mat/0403409), while its gaps are usually too narrow, and its spin splittings have had only one test against measurement (Sakano et al., arXiv:1205.3005)."}, "notes": ["The bands, and so the gap, were made self-consistent with spin–orbit coupling, with no atom moved.", "The crystal has an inversion, which with time reversal keeps every level twofold, so no band's spins are split.", "Coordinates of k are in the reciprocal axes of the conventional cell.", "The remaining notes are on the crystal's structure and ground state.", "In a crystal of molecules, the gap in r²SCAN+rVV10 was typically 35 to 45% narrower than by G₀W₀ in our tests."], "structure": {"cell": {"a": 5.234, "b": 14.609, "c": 8.641, "beta": 90.48}, "sites": [["C", "4e", 0.1589, 0.1214, 0.1517], ["C", "4e", 0.179, 0.5078, 0.8364], ["C", "4e", 0.282, 0.029, 0.1839], ["C", "4e", 0.2994, 0.5965, 0.891], ["H", "4e", 0.0282, 0.0169, 0.6734], ["H", "4e", 0.0449, 0.615, 0.3754], ["H", "4e", 0.034, 0.6765, 0.7721], ["H", "4e", 0.1803, 0.1665, 0.2522], ["H", "4e", 0.2116, 0.0438, 0.4262], ["H", "4e", 0.2338, 0.6145, 1.0066], ["H", "4e", 0.2433, 0.5184, 0.5885], ["H", "4e", 0.2905, 0.7342, 0.8432], ["H", "4e", 0.3111, 0.6703, 0.6816], ["H", "4e", 0.4897, 0.0365, 0.1921], ["H", "4e", 0.5074, 0.5931, 0.8922], ["O", "4e", 0.1722, 0.2271, 0.4964], ["O", "4e", 0.2411, 0.1309, 0.8523], ["O", "4e", 0.4285, 0.6867, 0.4754], ["N", "4e", 0.2287, 0.6748, 0.7893], ["S", "4e", 0.2922, 0.1827, -0.0054]], "relaxed_in": "r²SCAN+rVV10", "starting_structure": "a measured one from the Crystallography Open Database"}, "values": {"r²SCAN_gap_without_the_coupling_eV": 6.35, "r²SCAN_gap_with_the_coupling_eV": 6.35, "valence_top_at": "zone-boundary point k = (0.5, 0, 0)", "conduction_bottom_at": "Γ", "valence_spin_splitting_meV": 0, "valence_spin_splitting_coefficient_α_eV_Å": 0, "conduction_spin_splitting_meV": 0, "conduction_spin_splitting_coefficient_α_eV_Å": 0}, "ground_state": {"method": "r²SCAN+rVV10", "program": "dft", "energy_above_hull_meV_per_atom": 95, "magnetic_order": "none"}, "notes_on_the_results": {"notes": ["Without the coupling, neither edge is a threefold level that lies clear of the other bands, so no split-off energy is given."]}, "run_times": {"this_property": ["r²SCAN single point, 2 runs (80 atoms): 5 s (16 k-points) and 9 s (60 k-points) on 16 vCPUs (AMD EPYC).", "r²SCAN single point with band energies, 2 runs (80 atoms, 16 k-points): 6 s (bands at 10 k-points) and 15 s (bands at 50 k-points) on 16 vCPUs (AMD EPYC).", "r²SCAN+SOC single point with band energies (80 atoms, 16 k-points, with a search for the band edges over many further k-points): 43 s on 16 vCPUs (Intel Xeon).", "Together these used 21 vCPU-minutes."]}}